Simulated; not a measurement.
{"formula": "CaSc2Au4In", "space_group": "R-3m", "property": "Bader charges", "method": {"name": "r²SCAN, with Bader's analysis of the density", "program": "our DFT code", "known_error": "In our tests on over 100 crystals, our DFT code's and VASP's mean charges of an element differed by 0.01 e in the median, and by about 0.3 e at most, in perchlorates, where our DFT code's match a calculation with all the electrons."}, "notes": ["Sites are numbered by element in the order of the structure's list, and are given only where an element's atoms differ by 0.05 e or more.", "A Bader charge is not an oxidation state: in a salt it's usually smaller, and in an alloy it also counts how the atoms share the space.", "Our own script averages the atoms' charges, and gives any maximum of the density on a bond between two like atoms of a non-metal or metalloid to those atoms.", "Electrons between the atoms, as in an electride, count as an atom's unless the density has a maximum there.", "The values leave out spin–orbit coupling."], "structure": {"cell": {"a": 4.768, "c": 24.65}, "sites": [["Ca", "3a", 0, 0, 0], ["Sc", "6c", 0, 0, 0.2452], ["Au", "6c", 0, 0, 0.122], ["Au", "6c", 0, 0, 0.3829], ["In", "3b", 0, 0, 0.5]], "relaxed_in": "r²SCAN", "starting_structure": "a calculated one from the Alexandria database"}, "values": {"mean_charges_e": {"Ca": 1.39, "Sc": 1.64, "Au": -1.29, "In": 0.47}, "charges_of_unlike_sites_e": {"Au1": -1.26, "Au2": -1.31}, "mean_basin_volumes_Å3": {"Ca": 12.4, "Sc": 11.5, "Au": 27.0, "In": 18.2}}, "ground_state": {"method": "r²SCAN", "program": "our DFT code", "energy_above_hull_meV_per_atom": 106, "magnetic_order": "none"}, "run_times": {"this_property": ["Our DFT code, r²SCAN single point with Bader charges (8 atoms, 578 k-points): 23 s on 4 vCPUs (AMD EPYC)."]}}